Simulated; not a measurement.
{"formula": "Sc4ZnSnO", "space_group": "Cmcm", "property": "relaxed structure and formation energy", "method": {"name": "r²SCAN", "program": "dft", "known_error": "On alloys and other crystals with few anions or none in our tests, it missed measured formation enthalpies by 0.05 eV per atom and volumes by 1.5% on average. Its competing phases and elements may have used any of our builds. Put on one zero, their energies agreed within 0.13 meV per atom in nine of ten, but about one magnetic run in fifty ended in another state."}, "notes": ["A learned potential took the relaxation's first steps, and DFT finished it. No distortion of lower symmetry was looked for, except any that an order of spins or orbitals brings, so the crystal may be unstable against one.", "The values with spin–orbit coupling rest on a further run, with no atom moved. All the others leave it out.", "The hull is built from a list of measured and predicted phases of these elements, in the same method. Most of those were relaxed by a learned potential and then loosely by DFT, which in a few left the potential's cell as it was.", "In our tests the cohesive energies of 22 transition metals missed by 0.4 eV per atom on average, and a compound carries its elements' errors in proportion.", "The states at the Fermi level are averaged over about 0.1 eV.", "A label such as Sc1 counts that element's sites, in the structure's order.", "Our list of phases has no other structure of this formula, so none was compared."], "values": {"formation_energy_eV_per_atom": -1.25, "energy_above_hull_meV_per_atom": 96, "cohesive_energy_eV_per_atom": 4.63, "band_gap_eV": 0.0, "states_at_fermi_level_per_eV_per_atom": 0.32, "unenhanced_sommerfeld_coefficient_mJ_per_K2_per_mol_of_atoms": 0.76, "density_g_per_cm3": 4.65, "volume_Å3_per_atom": 19.36, "magnetic_order": "none", "formation_energy_with_spin_orbit_eV_per_atom": -1.251, "band_gap_with_spin_orbit_eV": 0.0, "states_at_fermi_level_with_spin_orbit_per_eV_per_atom": 0.32, "dimensions_of_bonding": 3, "is_polar": false, "nearest_neighbours_Å": {"Sc–O": 2.13, "Sc–Zn": 2.89, "Sc–Sn": 2.93}, "neighbours": {"Sc1": "1 O at 2.64 Å, 3 Zn (1 at 2.89 and 2 at 3.08 Å), 2 Sn at 3.04 Å and 4 Sc at 3.36 Å", "Sc2": "1 O at 2.34 Å, 3 Sn (1 at 2.93 and 2 at 3.03 Å), 2 Zn at 3.04 Å and 4 Sc at 3.19 Å", "Sc3": "2 O at 2.13 Å (180° apart), 2 Zn at 2.90 Å, 8 Sc at 3.01 to 3.36 Å and 2 Sn at 3.03 Å", "Zn": "9 Sc at 2.89 to 3.08 Å", "Sn": "9 Sc (1 at 2.93, 6 at 3.03 and 2 at 3.04 Å)", "O": "6 Sc (4 at 2.13, 1 at 2.34 and 1 at 2.64 Å) [OSc₆ octahedron, uneven bonds]"}, "lowest_mixture_of_other_formulas": [{"formula": "Sc5Sn3", "space_group": "P6_3/mcm", "share_of_atoms": 0.381, "formation_energy_eV_per_atom": -0.753, "structure_is_from": "the Materials Project"}, {"formula": "Sc3ZnO", "space_group": "Pm-3m", "share_of_atoms": 0.357, "formation_energy_eV_per_atom": -1.517, "structure_is_from": "OQMD"}, {"formula": "ScZn", "space_group": "Pm-3m", "share_of_atoms": 0.143, "formation_energy_eV_per_atom": -0.407, "structure_is_from": "the Materials Project"}, {"formula": "Sc2O3", "space_group": "Ia-3", "share_of_atoms": 0.119, "formation_energy_eV_per_atom": -3.857, "structure_is_from": "the Materials Project"}], "energy_above_that_mixture_meV_per_atom": 96}, "structure": {"cell": {"a": 6.022, "b": 14.915, "c": 6.036}, "sites": [["Sc", "4c", 0, 0.0756, 0.25], ["Sc", "4c", 0, 0.4094, 0.25], ["Sc", "8d", 0.25, 0.25, 0], ["Zn", "4c", 0, 0.8821, 0.25], ["Sn", "4c", 0, 0.6059, 0.25], ["O", "4c", 0, 0.2523, 0.25]], "relaxed_in": "r²SCAN", "before_relaxation": {"source": "a calculated one from the Alexandria database", "space_group": "Cmcm", "cell": {"a": 6.062, "b": 14.942, "c": 6.074}, "sites": [["Sc", "4c", 0, 0.0771, 0.25], ["Sc", "4c", 0, 0.4096, 0.25], ["Sc", "8d", 0.25, 0.25, 0], ["Zn", "4c", 0, 0.8825, 0.25], ["Sn", "4c", 0, 0.6058, 0.25], ["O", "4c", 0, 0.2502, 0.25]]}}, "notes_on_the_results": {"notes": ["The formation energy is relative to hcp Sc (ferromagnetic in r²SCAN, unlike the real metal; the moments lower that metal by about 40 meV per Sc atom), hcp Zn, grey Sn and O₂ molecules.", "No lower state came from starting with parallel or opposed spins."]}, "run_times": {"relaxation_and_ground_state": ["The learned potential PET-MAD, first guess at the structure, which DFT may not use (14 atoms): 13 s on 4 vCPUs (Intel Xeon).", "r²SCAN single point, 8 runs (14 atoms): from 13 s to 44 s (both of those: 120 k-points, spin-polarised, light settings) on 4 vCPUs, summing to 3.4 min.", "r²SCAN single point, 3 runs: from 9 s (14 atoms, 320 k-points) to 19 s (28 atoms, 60 k-points, spin-polarised, light settings) on 16 vCPUs, summing to 46 s.", "r²SCAN relaxation (14 atoms, 144 k-points, 5 steps): 19 s on 16 vCPUs (Intel Xeon).", "r²SCAN single point with band energies (14 atoms, 160 k-points, bands at 166 k-points): 14 s on 16 vCPUs (AMD EPYC).", "r²SCAN single point with density of states (14 atoms, 72 k-points, 576-point k-mesh for the density of states): 16 s on 16 vCPUs (Intel Xeon).", "r²SCAN+SOC single point with density of states (14 atoms, 72 k-points, 576-point k-mesh for the density of states): 37 s on 16 vCPUs (AMD EPYC).", "Together these used 50 vCPU-minutes."]}}